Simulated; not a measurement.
{"formula": "Rb3NaAu2As2", "space_group": "Pm", "property": "Mössbauer parameters", "of": {"nucleus": "197Au"}, "method": {"name": "r²SCAN+rVV10", "program": "dft", "known_error": "Those of linear gold(I) were 11 to 38% too small, and those of square-planar gold(III) up to 1.9 mm/s off, most of all where the measured one is near zero."}, "notes": ["Spin–orbit coupling is left out, which can move the gradients at and beside Au. In our tests it moved some heavy elements' by next to nothing, and Bi's in Bi₂Se₃ by over half.", "The line was fitted to shifts from −1.47 to +2.45 mm/s, so one outside that range may be further off."], "caution": "The crystal's structure or ground state is in some doubt; see the notes after the results.", "structure": {"cell": {"a": 6.213, "b": 6.169, "c": 6.465, "beta": 105.22}, "sites": [["Rb", "1a", 0, 0, 0], ["Rb", "1a", 0.3586, 0, 0.6702], ["Rb", "1b", 0.0735, 0.5, 0.3434], ["Na", "1b", 0.6939, 0.5, 0.6483], ["Au", "2c", 0.5414, 0.2478, 0.1885], ["As", "1a", 0.7923, 0, 0.4506], ["As", "1b", 0.3265, 0.5, 0.9071]], "relaxed_in": "r²SCAN+rVV10", "starting_structure": "a calculated one from the Open Quantum Materials Database"}, "values": {"sites": {"Au": {"isomer_shift_mm_per_s": null, "quadrupole_splitting_mm_per_s": -5.44, "Vzz_1e21_V_per_m2": -51.0, "asymmetry": 0.19, "Vzz_axis": "towards a neighbouring As"}}}, "ground_state": {"method": "r²SCAN+rVV10", "program": "dft", "energy_above_hull_meV_per_atom": 33, "magnetic_order": "none"}, "notes_on_the_results": {"notes": ["The parameters are for atoms at rest. Velocities are for the γ ray of 77.3 keV. The splitting has the sign of eQVzz, for the ground level's tabulated quadrupole moment Q of +547 mb (Stone, IAEA, INDC(NDS)-0833, 2021).", "At Au the isomer shift comes out as +3.60 mm/s.", "By Löwdin's projections in the DFT code, Au's d orbitals hold 9.75 electrons, and dxy + dx²−y² − (dxz + dyz)/2 − dz² is +0.18, with z along the axis of Vzz. These counts move charge from anions to cations, so they compare only between sites with like neighbours, and to about 0.03 electron. A positive imbalance makes Vzz more positive, but uneven p orbitals, which aren't counted, often outweigh it.", "The isomer shift is against a source in Pt, from the density at the nucleus by a straight line that is fitted to the measured shifts of 12 sites. It misses those by nearly a fifth of their range, so the shift isn't given as a value.", "The remaining notes are on the crystal's structure and ground state.", "At its size, the gap in r²SCAN+rVV10 is typically 20 to 40% too narrow, by our tests, and can be under half the real one."]}, "run_times": {"this_property": ["r²SCAN+rVV10 single point with electric field gradients (8 atoms, 150 k-points): 19 s on 4 vCPUs (Intel Xeon).", "r²SCAN+rVV10 single point (8 atoms, 150 k-points): 55 s on 4 vCPUs (Intel Xeon).", "Together these used 4.9 vCPU-minutes."]}}